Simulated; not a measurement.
{"formula": "YAcPuO6", "space_group": "P-31c", "property": "orbital make-up of the electronic states", "method": {"name": "r²SCAN+U (U = 1 eV on Pu), with Löwdin's projections of the states", "program": "dft", "known_error": "We haven't tested it with a U on an f shell, and without a U another choice of orbitals often changes a share by 10 to 60% of itself, and typically moves a centre by 0.1 eV, or by 0.3 for an early metal's d and 0.7 for a metal's p."}, "notes": ["The DFT code projects the states on free atoms' orbitals, made orthogonal by Löwdin's method, and our own script averages over energy, so counts and shares are approximate.", "A shell's centre is the mean energy of the middle 80% of its filled states, over all its element's atoms, and its marks are the means around their 10% and 90% points. Its count includes its share of the bonds, so a formally empty shell has one too.", "What a shell has below the lowest energy that is counted, as in the 2s bands of N, O and F, is left out, so its count can be short.", "Energies are from the valence-band top, and states are counted down to −12 eV. A shell may have gaps between its marks, so its centre is a mean and needn't be a level. Weight in a distant band can pull a mark far out, and the centre too.", "The U lowers the filled states of the shell that it acts on and raises the empty ones, so these figures depend on its size.", "In reality the 5f states of Pu are much changed by spin–orbit coupling and by correlation, which are left out, so their figures are only a rough guide.", "The shares of the highest filled and the lowest empty state are means over any states that are degenerate with them. Those within 0.3 eV can differ, since a flatter band nearby can outweigh that state.", "The rest of the states lies in shells that aren't named, such as most elements' outer s, or in no orbital, as between the atoms. Most metals' empty p shells aren't projected on, so their neighbours' counts and shares take in part of that weight.", "The d shells of Y, Ac and Pu are wide enough to take in part of the neighbours' states, so their weight in the filled states can be too high.", "The f shell of Ac is empty in the free atom, so its count is mixed in from other states, and its weight in the filled states depends much on the projection.", "The remaining notes are on the crystal's structure and ground state.", "With spin–orbit coupling a gap in r²SCAN+U is usually too narrow, so it needn't be nearer the real one than the gap without.", "r²SCAN+U can choose the wrong magnetic order, or give one to a crystal that really has none."], "caution": "The crystal's structure or ground state is in some doubt; see the notes after the results.", "structure": {"cell": {"a": 5.788, "c": 10.296}, "sites": [["Y", "2c", "1/3", "2/3", 0.25], ["Ac", "2b", 0, 0, 0], ["Pu", "2d", "2/3", "1/3", 0.25], ["O", "12i", 0.0251, 0.3752, 0.641]], "relaxed_in": "r²SCAN+U (U = 1 eV on Pu)", "starting_structure": "a calculated one from the Alexandria database"}, "values": {"filled_shells": {"Y 4d": {"electrons_per_atom": 1.1, "centre_eV": -2.88, "lower_mark_eV": -3.9, "upper_mark_eV": -1.5}, "Ac 6d": {"electrons_per_atom": 0.9, "centre_eV": -3.0, "lower_mark_eV": -4.0, "upper_mark_eV": -1.4}, "Ac 5f": {"electrons_per_atom": 0.4, "centre_eV": -2.3, "lower_mark_eV": -3.6, "upper_mark_eV": -1.2}, "Pu 6d": {"electrons_per_atom": 1.6, "centre_eV": -3.59, "lower_mark_eV": -4.1, "upper_mark_eV": -2.7}, "Pu 5f": {"electrons_per_atom": 4.7, "centre_eV": -2.07, "lower_mark_eV": -3.2, "upper_mark_eV": -0.4}, "O 2p": {"electrons_per_atom": 4.6, "centre_eV": -2.5, "lower_mark_eV": -3.8, "upper_mark_eV": -1.2}}, "shares_within_0.3_eV_of_the_valence_band_top_percent": {"Pu 5f": 56, "O 2p": 38, "Y 4d": 1, "Ac 6d": 1, "Ac 5f": 1, "the rest": 3}, "shares_within_0.3_eV_of_the_conduction_band_bottom_percent": {"Pu 5f": 78, "O 2p": 17, "Ac 6d": 1, "Y 4d": 1, "the rest": 2}, "shares_of_the_highest_filled_state_percent": {"Pu 5f": 53, "O 2p": 41, "Ac 5f": 2, "Y 4d": 1, "the rest": 3}, "shares_of_the_lowest_empty_state_percent": {"Pu 5f": 79, "O 2p": 15, "Ac 6d": 2, "Y 4d": 1, "the rest": 2}, "other_spins_edge_below_the_valence_band_top_eV": 0.83, "other_spins_edge_above_the_conduction_band_bottom_eV": 0.7, "top_and_bottom_have_opposite_spins": false}, "ground_state": {"method": "r²SCAN+U", "program": "dft", "energy_above_hull_meV_per_atom": 105, "magnetic_order": "ferromagnetic", "kind_of_order_is_decided_in_this_method": false}, "notes_on_the_results": {"notes": ["The remaining notes are on the crystal's structure and ground state.", "The ground state's moments on plutonium are the spins alone, without the orbital moments that spin–orbit coupling brings. The real moments on plutonium, and their order, may be quite different, or they may vanish.", "The magnetic order is undecided, since the lowest states are too close to rank with confidence.", "The electrons with a U may settle in several states, and this is the lowest that a search found in this cell."]}, "run_times": {"this_property": ["r²SCAN+U single point with density of states (18 atoms, 75 k-points, 726-point k-mesh for the density of states, spin-polarised): 39 s on 16 vCPUs (Intel Xeon)."]}}